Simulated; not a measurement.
{"material": "amorphous In₆₈Ge₁₉Zn₁₃ oxide", "nominal_atomic_percent": {"Ge": 7.51, "In": 26.88, "O": 60.47, "Zn": 5.14}, "how_its_cells_were_made": "The learned potential PET-MAD-S 1.6 cooled 6 melts of about 98 atoms (starting temperature 3000 to 3500 K) at 67 to 77 K/ps, with its pressure corrected to DFT's, to 45% of their starting temperature, and then to 300 K in a few ps. VASP, in r²SCAN+rVV10 without spin, then relaxed each glass's atoms and volume at 0 K. Springs kept the hot anions from pairing. So fast a quench leaves more disorder than a real glass has, and the composition may really crystallise or unmix.", "cell": "Number 2 of 6. One cell's values scatter about the glass's.", "atoms_in_the_cell": {"Ge": 8, "In": 26, "O": 60, "Zn": 5}, "structure": {"method": "A learned potential's quench, last relaxed in r²SCAN+rVV10 by our DFT code.", "cubic_cell_side_angstrom": 10.832, "positions_angstrom": {"Ge": [[4.35, 4.35, 0.75], [9.7, 1.91, 5.87], [7.21, 9.08, 4.5], [3.89, 9.13, 1.47], [5.71, 10.66, 6.93], [3.47, 1.69, 6.95], [1.49, 1.71, 9.12], [0.58, 6.05, 4.39]], "In": [[7.89, 5.68, 4.49], [3.04, 0.8, 3.57], [6.64, 9.15, 9.94], [7.38, 3.58, 2.14], [6.43, 1.83, 5.05], [9.04, 8.67, 1.99], [4.86, 4.28, 7.24], [10.04, 3.45, 9.93], [4.03, 7.13, 9.52], [1.04, 10.51, 0.49], [0.85, 9.29, 4.85], [3.95, 7.9, 4.62], [6.35, 0.63, 1.93], [9.92, 0.89, 2.95], [6.32, 6.78, 1.86], [5.88, 2.12, 9.59], [2.37, 6.25, 6.82], [4.43, 4.26, 4.09], [9.53, 9.69, 7.56], [7.17, 7.62, 7.11], [8.77, 0.67, 10.54], [7.24, 5.48, 9.79], [9.78, 5.66, 7.09], [10.7, 7.32, 9.62], [1.69, 3.46, 1.88], [2.21, 9.75, 8.18]], "O": [[3.25, 8.02, 7.72], [7.82, 5.29, 0.93], [5.9, 3.77, 5.53], [10.21, 9.7, 3.57], [2.71, 2.9, 3.63], [5.11, 5.84, 0.16], [1.73, 7.36, 4.84], [8.33, 9.0, 5.86], [3.61, 4.85, 2.25], [1.06, 3.39, 8.84], [0.63, 9.42, 6.83], [4.18, 1.36, 5.33], [0.75, 9.22, 9.63], [2.84, 9.74, 4.45], [4.52, 8.86, 10.68], [4.19, 2.44, 8.43], [0.75, 6.1, 8.1], [10.77, 3.92, 0.94], [6.45, 0.39, 10.68], [6.29, 9.38, 7.89], [7.46, 10.06, 3.02], [5.88, 2.29, 3.1], [8.51, 1.58, 4.6], [6.16, 10.53, 5.22], [6.45, 3.99, 8.57], [10.82, 1.35, 10.03], [9.28, 5.24, 9.23], [8.56, 9.85, 9.39], [8.33, 1.7, 1.67], [3.04, 3.38, 6.43], [7.69, 5.73, 6.52], [9.22, 7.61, 8.05], [4.04, 10.79, 7.45], [1.24, 1.13, 2.16], [2.49, 0.52, 9.94], [3.96, 5.91, 5.42], [7.35, 8.2, 0.78], [5.67, 3.19, 0.6], [9.34, 3.5, 6.6], [9.86, 10.41, 1.13], [5.94, 7.98, 5.23], [8.19, 2.46, 9.67], [4.31, 10.75, 2.06], [3.6, 5.4, 8.39], [9.47, 0.93, 7.27], [6.49, 1.39, 7.31], [6.25, 7.12, 8.99], [9.89, 6.58, 5.03], [0.28, 1.71, 4.84], [4.59, 7.92, 2.56], [2.9, 3.6, 0.08], [2.1, 6.58, 10.49], [6.2, 5.19, 3.2], [1.0, 4.89, 5.62], [7.8, 7.57, 3.43], [2.15, 8.95, 1.55], [8.98, 4.42, 3.26], [0.91, 5.66, 2.72], [1.78, 1.13, 7.44], [10.29, 7.23, 0.94]], "Zn": [[1.56, 3.1, 5.25], [7.92, 2.88, 7.75], [2.05, 4.87, 9.53], [1.45, 7.06, 1.39], [9.75, 5.41, 1.7]]}}, "density": {"method": "The volume that VASP's r²SCAN+rVV10 gave after the learned potential's quench.", "known_error": "It was 4% from the measured density (root mean square) in 45 oxide glasses and dense films.", "g_per_cm3": 6.34}, "thermal_conductivity": {"method": "Calculated by the harmonic theory of Allen and Feldman, in r²SCAN+rVV10 without spin, by our plane-wave PAW DFT code. That relaxed the cell's atoms again at its volume, to 0.003 eV/Å, and found its force constants by perturbation theory, at 500 eV and Γ. They were interpolated to 4×4×4 wavevectors, with the long-ranged forces of the Born charges. A mode's diffusivity sums its couplings to the others by the heat flux, and we gave that sum's delta function a Gaussian's standard deviation of 1 meV, which is four spacings of the lower half of the modes. The modes have Bose–Einstein statistics, and the structure is frozen at every temperature. Anharmonicity, the long free paths of sound waves, any electrons' heat and a film's interfaces are left out.", "known_error": "It usually reads low, and it failed its check on films. For about 55 bulk oxide glasses at room temperature, it gave a median 0.8 of the measured value, and 0.65 to 1.1 for eight in ten. About a quarter of those were measured as diffusivities, which we multiplied by our own heat capacities. For 19 oxide and nitride films the median was 0.8 too, but that range was 0.5 to 1.6, and it predicted the changes between one laboratory's films no better than assuming none. In–Zn and In–Ga–Zn oxides read 0.45 to 0.75, and no oxide of Hf or Zr could be checked. Other temperatures are nearly unchecked, and the cold values can be much lower still, as Si₃N₄'s was at 100 K.", "at_300_k_w_per_m_k": 0.722, "along_x_y_and_z_at_300_k_w_per_m_k": [0.71, 0.725, 0.732], "by_temperature_w_per_m_k": {"100 K": 0.427, "150 K": 0.548, "200 K": 0.629, "250 K": 0.684, "300 K": 0.722, "400 K": 0.768, "500 K": 0.792, "600 K": 0.807}}, "dielectric_response": {"method": "Perturbation theory in r²SCAN+rVV10 by our DFT code, on a shifted 2×2×2 mesh, with the ions' part from the harmonic modes at Γ. One soft mode can dominate that part in a cell.", "known_error": "These weren't themselves checked against measurements. In 356 oxide cells both constants were a median 2% above those of a method in VASP, whose static constant erred by about 25% against measured oxides. That one was 1.6 to 1.8 times too high for five of nine films with much La or Zr, and only 0.4 to 0.6 of the four highest measured constants, those of Nb₂O₅, SrTa₂O₆, LaLuO₃ and a bismuth borate.", "electronic_dielectric_constant": 4.24, "static_dielectric_constant": 16.3, "mean_born_charges_e": {"Ge": 3.36, "In": 3.3, "O": -2.06, "Zn": 2.16}}, "run_times": ["r²SCAN+rVV10 relaxation, perturbation theory with a field and Allen–Feldman sums in our DFT code (99 atoms): 771 s on 16 vCPUs (AMD EPYC)."]}